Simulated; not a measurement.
{"formula": "Pd8Si2Se", "space_group": "C2/m", "property": "orbital make-up of the electronic states", "method": {"name": "r²SCAN, with Löwdin's projections of the states", "program": "our DFT code", "known_error": "In our tests on 61 crystals, our DFT code and VASP agreed within 0.05 eV on a centre and 1 point on a share nine times in ten, but another choice of orbitals often changes a share by 10 to 60% of itself, and typically moves a centre by 0.1 eV, or by 0.3 for an early metal's d and 0.7 for a metal's p."}, "notes": ["Our DFT code projects the states on free atoms' orbitals, made orthogonal by Löwdin's method, and our own script averages over energy, so counts and shares are approximate.", "A shell's centre is the mean energy of the middle 80% of its filled states, over all its element's atoms, and its marks are the means around their 10% and 90% points. Its count includes its share of the bonds, so a formally empty shell has one too.", "Energies are from the Fermi level, and states are counted down to −12 eV, or −17 for Si 3p and Se 4p. A shell may have gaps between its marks, so its centre is a mean and needn't be a level. Weight in a distant band can pull a mark far out, and the centre too.", "Densities of states are of both spins, and are converged to about 5%, except beside narrow peaks and in dips. Those at the Fermi level are averaged over about 0.1 eV, so beside a steep edge they take in its tail.", "The rest of the states lies in shells that aren't named, such as most elements' outer s, or in no orbital, as between the atoms. Most metals' empty p shells aren't projected on, so their neighbours' counts and shares take in part of that weight.", "These states are calculated without spin–orbit coupling, which would split Se 4p."], "values": {"filled_shells": {"Pd 4d": {"electrons_per_atom": 9.3, "centre_eV": -3.12, "lower_mark_eV": -5.4, "upper_mark_eV": -1.3}, "Si 3p": {"electrons_per_atom": 2.6, "centre_eV": -4.76, "lower_mark_eV": -6.5, "upper_mark_eV": -1.1}, "Se 4p": {"electrons_per_atom": 4.3, "centre_eV": -5.0, "lower_mark_eV": -6.7, "upper_mark_eV": -0.9}}, "states_at_the_fermi_level_per_eV_per_atom": 0.32, "mean_states_per_eV_per_atom_in_ranges_from_the_fermi_level": {"−1.5 to 0 eV": 0.81, "−0.3 to 0 eV": 0.42, "0 to 0.3 eV": 0.33, "0 to 1.5 eV": 0.31}, "shares_at_the_fermi_level_percent": {"Pd 4d": 53, "Si 3p": 16, "Se 4p": 13, "the rest": 18}, "states_at_the_fermi_level_per_eV_per_atom_of_its_element": {"Pd 4d": 0.23, "Si 3p": 0.28, "Se 4p": 0.45}}, "structure": {"cell": {"a": 14.865, "b": 3.9, "c": 6.012, "beta": 108.51}, "sites": [["Pd", "4i", 0.0938, 0, 0.4701], ["Pd", "4i", 0.1751, 0, 0.964], ["Pd", "4i", 0.2948, 0, 0.6798], ["Pd", "4i", 0.4639, 0, 0.2403], ["Si", "4i", 0.3151, 0, 0.3051], ["Se", "2a", 0, 0, 0]], "relaxed_in": "r²SCAN", "starting_structure": "a calculated one from the Alexandria database"}, "ground_state": {"method": "r²SCAN", "program": "our DFT code", "energy_above_hull_meV_per_atom": 25, "magnetic_order": "none"}, "notes_on_the_results": {"notes": ["Within 1.5 eV of the Fermi level the density of states, per eV and atom and averaged over about 0.1 eV, is highest (1.77) at −1.35 eV. Within 1.5 eV of the Fermi level it is lowest (0.20) at +0.95 eV."]}, "run_times": {"this_property": ["Our DFT code, r²SCAN single point with density of states (11 atoms, 600 k-points, 3,888-point k-mesh for the density of states): 54 s on 16 vCPUs (AMD EPYC)."]}}